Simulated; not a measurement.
{"formula": "PdPt2Cu", "space_group": "R-3m", "property": "optical response and colour of a metal", "method": {"name": "r²SCAN", "program": "dft", "known_error": "In our tests on 21 metals, its reflectance near 633 nm missed the measured one by 4 percentage points in the median, but by 19 to 28 in copper, TiN and AuAl₂, and in an earlier test by 38 in VN."}, "notes": ["The spectrum is that of independent particles, without local fields or spin–orbit coupling. The free electrons' damping isn't calculated, but taken as 0.1 eV. The transitions between bands are smeared by 0.1 eV, and their lifetimes, which would smooth peaks and dips, are left out.", "A reflectance is a flat surface's at normal incidence, and the colour is that of its mirror reflection in daylight. They and ε are means over polarisations. The film is free-standing and has that mean ε, and the sunlight is AM1.5G. The sphere is far smaller than the wavelength, and a value for a range is a mean over photon energy.", "r²SCAN puts the filled d bands of Cu too high, so any transitions from them begin too low, in a true metal by some tenths of an eV. These are the figures of the magnetic order that is given, and can change much with that order. The plasma energy and colour can be far off if the moments are false.", "The lowest plasmon is taken as the first energy at which ε₁ rises through zero with an ε₂ under 2, or under 5 if that zero is sharp."], "caution": "The crystal's structure or ground state is in some doubt; see the notes after the results.", "structure": {"cell": {"a": 2.734, "c": 26.634}, "sites": [["Pd", "3a", 0, 0, 0], ["Pt", "6c", 0, 0, 0.2455], ["Cu", "3b", 0, 0, 0.5]], "relaxed_in": "r²SCAN", "starting_structure": "a calculated one from the Alexandria database"}, "values": {"unscreened_plasma_energy_of_free_electrons_eV": 6.87, "least_unscreened_plasma_energy_over_polarisations_eV": 4.88, "polarisation_of_plasmon_and_onset": "across c", "lowest_plasmon_eV": null, "interband_onset_eV": null, "reflectance_percent": {"450 nm": 64, "550 nm": 70, "633 nm": 72, "650 nm": 73}, "permittivity_at_633_nm": {"ε1": -17, "ε2": 20}, "interband_ε2": {"0.5 eV": 123, "0.75 eV": 73, "1 eV": 39, "1.25 eV": 28, "1.5 eV": 23, "2 eV": 18, "3 eV": 11, "5 eV": 4.8}, "plasmonic_quality_−ε1/ε2_at_633_nm": 0.84, "colour_CIELAB": {"L*": 87, "a*": 1, "b*": 5, "C*": 5}, "sunlight_absorbed_by_an_opaque_piece_percent": 25, "daylight_through_a_10_nm_film_percent": 23, "width_of_hyperbolic_range_eV": 0.0, "absorption_of_a_small_sphere_in_water_um2_per_um3": {"400 to 700 nm": 15, "700 to 1350 nm": 2.8}, "mean_interband_ε2_from_800_to_2500_nm": 52}, "ground_state": {"method": "r²SCAN", "program": "dft", "energy_above_hull_meV_per_atom": 9, "magnetic_order": "ferromagnetic"}, "notes_on_the_results": {"notes": ["The free electrons' plasma energy is 6.87 eV (7.7 across c and 4.9 along c). The plasmon is given for light polarised across c, where the crystal conducts best. That polarisation's ε₁ first rises through zero at 6.14 eV, but with an ε₂ of 4.1 that is too damped to count as a plasmon. With such a loss a zero counts only if its width is under a fifth of its energy, and this one's width is more than that energy. That polarisation has no plasmon up to 24 eV.", "For light polarised across c, the ε₂ of the transitions between bands is already over 1 at 0.3 eV, the lowest energy that is looked at, so no onset is given.", "At 633 nm, depending on the polarisation, it reflects 74% across c and 69% along c, a contrast of 5 points.", "The absorption of a small sphere of it in water has no strong, clear peak between 0.5 and 5 eV, but rises to 100 μm² per μm³ by 5 eV. The sphere's plasmon needs ε₁ near −3.5 and a small ε₂.", "From 6.67 eV to 6.95 eV, ε₁ is negative for one polarisation and positive for another, and that is the widest of several such stretches. But to count as hyperbolic it has to be larger in size than ε₂ in both, and no such range is 0.05 eV wide. Within that stretch it comes nearest at 6.80 eV, where ε is −0.09 + 4.3i across c and 0.14 + 4.0i along c.", "The remaining notes are on the crystal's structure and ground state.", "Another structure of this formula, one built by analogy with a form of LiPdPt₂, in space group Imma, lies 9 meV per atom below the crystal.", "DFT often gives a metal weak moments that the real one lacks, so this one's may not be real."]}, "run_times": {"this_property": ["r²SCAN single point with independent-particle optics (4 atoms, 3,456 k-points, 74 bands, k·p interpolation between the k-points, spin-polarised): 2.2 min on 4 vCPUs (AMD EPYC)."]}}